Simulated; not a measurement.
{"formula": "La", "space_group": "P6_3/mmc", "property": "the elastic constants, and the bulk, shear and Young's moduli", "method": {"name": "small strains, starting from the crystal as relaxed in optB86b-vdW", "program": "VASP 6.6.1", "run_in": "optB86b-vdW", "as_run": ["VASP strained the relaxed crystal, in optB86b-vdW."], "in_general": "The cell is strained slightly along each independent direction, its atoms are relaxed, and the elastic constants are read from the stresses, in the ground state's own method and magnetic order. The moduli are Hill's means for a dense polycrystal at 0 K. They say how a perfect crystal gives at first, and nothing of when it yields or breaks. Our DFT code, VASP or ABINIT gives the forces and stresses, and our own scripts fit the constants to them. Outside our DFT code they also relax the atoms, and they correct VASP's stress for its cutoff."}, "notes": ["VASP strained the relaxed crystal, in optB86b-vdW."], "values": {"bulk_modulus_in_GPa": 27, "shear_modulus_in_GPa": 18, "Young's_modulus_in_GPa": 44}, "structure": {"cell": {"a": 3.692, "c": 11.812}, "sites": [["La", "2a", 0, 0, 0], ["La", "2c", "1/3", "2/3", 0.25]], "relaxed_in": "optB86b-vdW", "starting_structure": "a measured one from the Crystallography Open Database"}, "notes_on_the_results": {"notes": ["Elastic constants in GPa (atoms relaxed under strains of about 2%, x along a and y in the plane of a and b): C₁₁ = 53.3, C₁₂ = 19.5, C₁₃ = 10.3, C₃₃ = 59.4, C₄₄ = 15.6.", "A polycrystal, by Hill's mean: bulk modulus 27.3 GPa, shear modulus 17.8 GPa, Young's modulus 43.8 GPa, Poisson's ratio 0.23."]}, "run_times": {"this_calculation": ["The learned potential PET-OMat, finite-difference Hessian to precondition DFT's relaxation, 4 runs (4 atoms): 1 to 9 s each on 4 vCPUs (AMD EPYC), summing to 18 s.", "VASP, optB86b-vdW relaxation in a fixed cell for the elastic constants, 4 runs (4 atoms, 2,800 k-points): from 1.8 min (1 step) to 18 min (3 steps) on 16 vCPUs, summing to 36 min.", "Together these used 9.7 vCPU-hours."]}}